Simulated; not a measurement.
{"formula": "Y4Ta2Ge3C3", "space_group": "C2/c", "property": "Bader charges", "method": {"name": "r²SCAN, with Bader's analysis of the density", "program": "our DFT code", "known_error": "In our tests on over 100 crystals, our DFT code's and VASP's mean charges of an element differed by 0.01 e in the median, and by about 0.3 e at most, in perchlorates, where our DFT code's match a calculation with all the electrons."}, "notes": ["A Bader charge is not an oxidation state: in a salt it's usually smaller, and in an alloy it also counts how the atoms share the space.", "Our own script averages the atoms' charges, and gives any maximum of the density on a bond between two like atoms of a non-metal or metalloid to those atoms.", "Electrons between the atoms, as in an electride, count as an atom's unless the density has a maximum there.", "The values leave out spin–orbit coupling."], "structure": {"cell": {"a": 10.33, "b": 6.011, "c": 14.246, "beta": 104.75}, "sites": [["Y", "8f", 0.1189, 0.0734, 0.103], ["Y", "8f", 0.2087, 0.0898, 0.397], ["Ta", "8f", 0.0626, 0.4115, 0.9243], ["Ge", "4e", 0, 0.8363, 0.25], ["Ge", "8f", 0.1266, 0.46, 0.2471], ["C", "4c", 0.25, 0.25, 0], ["C", "8f", 0.0742, 0.2775, 0.5002]], "relaxed_in": "r²SCAN", "starting_structure": "a calculated one from the Open Quantum Materials Database"}, "values": {"mean_charges_e": {"Y": 1.68, "Ta": 1.52, "Ge": -1.15, "C": -2.1}, "mean_basin_volumes_Å3": {"Y": 15.0, "Ta": 14.5, "Ge": 25.9, "C": 15.8}}, "ground_state": {"method": "r²SCAN", "program": "our DFT code", "energy_above_hull_meV_per_atom": 97, "magnetic_order": "none"}, "run_times": {"this_property": ["Our DFT code, r²SCAN single point with Bader charges (24 atoms, 243 k-points): 47 s on 16 vCPUs (Intel Xeon)."]}}